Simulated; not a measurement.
{"formula": "HgBr", "space_group": "I4/mmm", "property": "electric field gradients and quadrupole couplings", "method": {"name": "r²SCAN+rVV10", "program": "dft", "known_error": "These runs use's own PAW data, which differ from the ground state's."}, "notes": ["The gradients are for atoms at rest. Vzz is the tensor's principal value of largest size. A coupling is the size of eQVzz/h, for the isotope's tabulated quadrupole moment Q (Stone, IAEA, INDC(NDS)-0833, 2021).", "Spin–orbit coupling is left out, which can move the gradients at and beside Hg. In our tests it moved some heavy elements' by next to nothing, and Bi's in Bi₂Se₃ by over half.", "We haven't compared a gradient at Hg with measurement, so the known error doesn't cover it.", "The remaining notes are on the crystal's structure and ground state.", "In a crystal of molecules, the gap in r²SCAN+rVV10 was typically 35 to 45% narrower than by G₀W₀ in our tests."], "structure": {"cell": {"a": 4.605, "c": 11.262}, "sites": [["Hg", "4e", 0, 0, 0.1144], ["Br", "4e", 0, 0, 0.344]], "relaxed_in": "r²SCAN+rVV10", "starting_structure": "a measured one from the Crystallography Open Database"}, "values": {"sites": {"Hg": {"Vzz_1e21_V_per_m2": -49.3, "asymmetry": 0.0, "Vzz_axis": "along c (along its bonds to Br and Hg)", "isotope": "201Hg", "quadrupole_coupling_size_MHz": 461, "highest_NQR_line_MHz": 231}, "Br": {"Vzz_1e21_V_per_m2": 26.2, "asymmetry": 0.0, "isotope": "79Br", "quadrupole_coupling_size_MHz": 196, "highest_NQR_line_MHz": 97.8}}}, "ground_state": {"method": "r²SCAN+rVV10", "program": "dft", "energy_above_hull_meV_per_atom": 0, "magnetic_order": "none"}, "run_times": {"this_property": ["r²SCAN+rVV10 single point with electric field gradients (4 atoms, 400 k-points): 19 s on 4 vCPUs (Intel Xeon)."]}}